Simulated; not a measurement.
{"formula": "TlSbO4", "space_group": "Cmmm", "property": "refractive index and optical absorption", "method": {"name": "r²SCAN by independent particles, moved to HSE06's gap, without excitons, local fields, phonons or spin–orbit coupling", "program": "dft", "known_error": "In our tests on 54 crystals with direct gaps over 1.2 eV, it missed the refractive index measured below the gap by 3% on average, while Abbe numbers were about a quarter too high, and absorption near the edge was often only half the measured."}, "notes": ["The onsets share the error of HSE06's gap. In our tests on 31 oxides and halides of Zn, Cd, Ga, In, Ge, Sn or Sb, HSE06's gap was nearly always narrower than the measured one, by 0.55 eV on average."], "caution": "Some of these results are doubtful; see the notes after them.", "structure": {"cell": {"a": 6.839, "b": 7.208, "c": 3.216}, "sites": [["Tl", "2a", 0, 0, 0], ["Sb", "2c", 0.5, 0, 0.5], ["O", "4h", 0.2149, 0, 0.5], ["O", "4i", 0, 0.3244, 0]], "relaxed_in": "r²SCAN", "starting_structure": "a calculated one from the Open Quantum Materials Database"}, "values": {"refractive_index_at_long_wavelengths": 2.17, "electronic_permittivity": 4.69, "refractive_index_at_589_nm": 2.37, "refractive_index_at_589_nm_by_polarisation": {"along a": 2.32, "along b": 2.44, "along c": 2.35}, "birefringence_at_long_wavelengths": 0.128, "birefringence_at_589_nm": 0.117, "abbe_number": null, "onset_of_direct_absorption_at_1_per_μm_eV": 2.03, "onset_above_band_gap_eV": 0.81, "onset_of_direct_absorption_at_10_per_μm_eV": 2.99, "direct_absorption_at_589_nm_per_μm": 1.9, "efficiency_of_an_ideal_solar_cell_0.5_μm_thick_by_direct_absorption_percent": 17.7}, "ground_state": {"method": "r²SCAN", "program": "dft", "energy_above_hull_meV_per_atom": 58, "magnetic_order": "none"}, "notes_on_the_results": {"notes": ["Every transition is moved up by 0.95 eV, which makes the least direct gap 1.28 eV, as in HSE06. The band gap in HSE06 is 1.22 eV, and without phonons nothing is absorbed between the two.", "The transition across r²SCAN's least direct gap, at Γ, is forbidden or nearly so: its Kane energy 2|p|²/m is under 0.01 eV. The first transition at that point whose mean Kane energy is 1 eV or more lies 0.78 eV higher.", "Direct absorption that is under 1 per μm, but can still matter in a thick piece, begins at the least direct gap of 1.28 eV.", "Some polarisation reaches 1 per μm at 1.76 eV, and at 2.06 eV all of them do, a spread of 0.29 eV. By axis, it is first reached at 1.76 eV along a, 2.06 eV along b and 1.85 eV along c.", "Up to 8 eV, the mean ε₂, smoothed by 0.1 eV, has peaks of 4.1 at 6.3 eV and 4.3 at 7.1 eV.", "Light of 589 nm lies above the direct gap, so the index there is the real part of a complex one, which we haven't tested and which can change fast with the wavelength. The mean index rises by 0.0536 from 656 to 486 nm, for an Abbe number of 25.6, which doesn't count, since the crystal absorbs at or near those wavelengths.", "Sunlight (AM1.5G) offers 39.0 mA/cm² above the band gap of 1.22 eV, of which a film 500 nm thick on a mirror, with no reflection at its front, absorbs 21.2 by direct transitions. With only the radiative loss of a perfect absorber with that gap, a film's efficiency would be 17.7%. That is as uncertain as the absorption near the edge.", "The shift exceeds the gap that it corrects, so the strength of the absorption near the edge is uncertain. If p, d or f levels of Tl and Sb form a band edge, spin–orbit coupling mixes them, which can brighten a weak or forbidden transition, though not one that parity forbids, and can shrink the spread between polarisations.", "The remaining notes are on the crystal's structure and ground state.", "The crystal lies 58 meV per atom above another structure of this formula, one built by analogy with a form of TmSbO₄, in space group P2_1/c.", "In r²SCAN, a gap as narrow as this crystal's is often half the real one, or less."]}, "run_times": {"this_property": ["HSE06 single point with band energies (6 atoms, 216 k-points, bands at 3 k-points): 11 s on 16 vCPUs (Intel Xeon).", "r²SCAN single point with independent-particle optics (6 atoms, 400 k-points, 200-point k-mesh for the optics, 45 bands, k·p interpolation between the k-points): 23 s on 4 vCPUs (AMD EPYC).", "r²SCAN single point with independent-particle optics (6 atoms, 400 k-points, 1 k-point for the optics, 8 empty bands): 9 s on 4 vCPUs (AMD EPYC).", "Together these used 5.1 vCPU-minutes."]}}